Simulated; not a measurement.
{"formula": "Ba2Pt6BAs", "space_group": "R-3m", "property": "orbital make-up of the electronic states", "method": {"name": "r²SCAN, with Löwdin's projections of the states", "program": "our DFT code", "known_error": "In our tests on 61 crystals, our DFT code and VASP agreed within 0.05 eV on a centre and 1 point on a share nine times in ten, but another choice of orbitals often changes a share by 10 to 60% of itself, and typically moves a centre by 0.1 eV, or by 0.3 for an early metal's d and 0.7 for a metal's p."}, "notes": ["Our DFT code projects the states on free atoms' orbitals, made orthogonal by Löwdin's method, and our own script averages over energy, so counts and shares are approximate.", "A shell's centre is the mean energy of the middle 80% of its filled states, over all its element's atoms, and its marks are the means around their 10% and 90% points. Its count includes its share of the bonds, so a formally empty shell has one too.", "Energies are from the Fermi level, and states are counted down to −12 eV, or −17 for Ba 5p, B 2p, As 4s and As 4p. A shell may have gaps between its marks, so its centre is a mean and needn't be a level. Weight in a distant band can pull a mark far out, and the centre too.", "Densities of states are of both spins, and are converged to about 5%, except beside narrow peaks and in dips. Those at the Fermi level are averaged over about 0.1 eV, so beside a steep edge they take in its tail.", "The rest of the states lies in shells that aren't named, such as most elements' outer s, or in no orbital, as between the atoms. Most metals' empty p shells aren't projected on, so their neighbours' counts and shares take in part of that weight.", "The empty d shell of Ba is projected on for the shares, and not for the counts.", "The d shell of Ba is wide enough to take in part of the neighbours' states, so its weight at the Fermi level can be too high.", "These states are calculated without spin–orbit coupling, which would split Ba 5p and Pt 5d."], "values": {"filled_shells": {"Ba 5p": {"electrons_per_atom": 6.0, "centre_eV": -13.23, "lower_mark_eV": -13.6, "upper_mark_eV": -12.0}, "Pt 5d": {"electrons_per_atom": 9.0, "centre_eV": -3.23, "lower_mark_eV": -5.4, "upper_mark_eV": -1.4}, "B 2p": {"electrons_per_atom": 2.7, "centre_eV": -4.42, "lower_mark_eV": -7.1, "upper_mark_eV": -0.7}, "As 4s": {"electrons_per_atom": 1.6, "centre_eV": -12.49, "lower_mark_eV": -13.8, "upper_mark_eV": -7.4}, "As 4p": {"electrons_per_atom": 3.7, "centre_eV": -4.76, "lower_mark_eV": -7.6, "upper_mark_eV": -1.4}}, "states_at_the_fermi_level_per_eV_per_atom": 0.43, "mean_states_per_eV_per_atom_in_ranges_from_the_fermi_level": {"−1.5 to 0 eV": 0.52, "−0.3 to 0 eV": 0.52, "0 to 0.3 eV": 0.43, "0 to 1.5 eV": 0.35}, "shares_at_the_fermi_level_percent": {"Pt 5d": 59, "Ba 5d": 12, "As 4p": 7, "B 2p": 6, "the rest": 16}, "states_at_the_fermi_level_per_eV_per_atom_of_its_element": {"Ba 5d": 0.27, "Pt 5d": 0.43, "B 2p": 0.26, "As 4s": 0.016, "As 4p": 0.28}}, "structure": {"cell": {"a": 6.272, "c": 17.265}, "sites": [["Ba", "6c", 0, 0, 0.2121], ["Pt", "18h", 0.148, 0.852, 0.6137], ["B", "3a", 0, 0, 0], ["As", "3b", 0, 0, 0.5]], "relaxed_in": "r²SCAN", "starting_structure": "a calculated one from the Alexandria database"}, "ground_state": {"method": "r²SCAN", "program": "our DFT code", "energy_above_hull_meV_per_atom": 70, "magnetic_order": "none"}, "notes_on_the_results": {"notes": ["Within 1.5 eV of the Fermi level the density of states, per eV and atom and averaged over about 0.1 eV, is highest (1.38) at the lower end of that range. Within 1.5 eV of the Fermi level it is lowest (0.21) at −0.60 eV.", "The remaining notes are on the crystal's structure and ground state.", "The crystal's relaxation began in space group C2/m with 10 atoms in the primitive cell, and ended within 0.03 Å of the higher symmetry of space group R-3m."]}, "run_times": {"this_property": ["Our DFT code, r²SCAN single point with density of states, 2 runs (10 atoms, 7×7×7 k-mesh, 13×13×13 k-mesh for the density of states): 40 to 48 s each on 16 vCPUs (AMD EPYC).", "Of these, the runs added for the analysis of the shells (methods run: r²SCAN) used 13 vCPU-minutes.", "Of these, the runs added for the analysis of the Fermi level (methods run: r²SCAN) used 11 vCPU-minutes.", "A calculation may also rest on runs that weren't added for it."]}}